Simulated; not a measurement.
{"material": "amorphous Al₀.₇Be₀.₃O₁.₃₅ on 4H-SiC", "family": "amorphous insulators on GaN and silicon carbide", "design": {"channel": "4H-SiC", "host": "Al", "guest": "Be", "share": 0.3, "nitrogen": 0}, "what": "one periodic stack of amorphous Al₀.₇Be₀.₃O₁.₃₅ and 4H-SiC(0001), with two interfaces", "formula": "Al36Be15C120H24O81Si120", "method": "Quenched from the melt with the learned potential PET-MAD, and partly relaxed in r²SCAN with the channel's inner planes held. The barriers use this stack's line-up, HSE06 edges for the channel, and dielectric-dependent PBE0 edges for the vibrating glass. The channel is two mirrored halves, whose backs are capped with hydrogen and face each other across a gap.", "check_against_measurements": {"summary": "Barriers for holes were compared with 18 photoemission values from three groups, mostly of simple oxides on GaN. A change of insulator within one group's values was 0.63 eV off, against 1.03 eV for predicting no change, but among the metal oxides alone it was hardly better than predicting no change. Barriers for electrons failed the same check (1.6 eV off, no better than no change), and oxynitrides, the interface's own dipole and the other properties are unchecked.", "properties": {"barrier for holes": {"bar": "missed, with an error in a change of 0.63 eV, where 0.5 was allowed and predicting no change gives 1.03", "least_change_taken_as_resolved": "0.65 eV"}}, "failed": {"barrier for electrons": "an error in a change of 1.63 eV, against a bar of 0.50 and 1.60 for predicting no change"}}, "known_limit": "Against 12 measured cases on GaN and SiC, ten of this method's conduction edges were within about 0.8 eV, as often high as low. MgO's was about 3 eV too low, and that of an oxide of Al and Ti 1.5 eV too high. So a change in the barrier for electrons between insulators was no better than predicting none.", "caveats": ["By our own rule, a cell is partly crystallised if its cations' strongest Bragg peak is over half a perfect crystal's. Glassy ones have 0.15 to 0.4 of it, and some lie between.", "The hybrid's gaps of these glasses can miss those of real films by about 2 eV either way. Silica's is 9.9 eV against a measured 8.9 (Afanas'ev and Stesmans, 2000), and MgO's barriers on GaN are 2.3 eV for holes and 0.1 for electrons, against a measured 1.2 and 2.8 (Supardan and colleagues, 2019)."], "against_photoemission": "This very pair wasn't compared. In the check's Al₂O₃ on 4H-SiC, the insulator's conduction edge over the channel's valence edge is 0.82 eV below one group's measured value, and the barrier for holes is 0.71 eV above one group's measured value. This design may miss by another amount.", "quench_ps": 13.8, "partly_crystallised": false, "strongest_bragg_peak_of_the_cations": 0.197, "barriers_ev": {"electrons": 1.269, "holes": 3.062}, "r2scan_gap_at_one_k_point_ev": 2.881, "largest_force_left_ev_angstrom": 0.158, "structure_from_learned_potential": {"lattice_angstrom": [[9.228, 5.328, 0.0], [-9.228, 5.328, 0.0], [0.0, 0.0, 44.932]], "sites_fractional": [["Si", 0.999, 0.4961, 0.6091], ["Si", 0.1748, 0.8381, 0.6119], ["Si", 0.0086, 0.0058, 0.6126], ["Si", 0.1721, 0.3338, 0.6101], ["Si", 0.3309, 0.6652, 0.61], ["Si", 0.3406, 0.1657, 0.6078], ["Si", 0.5008, 0.5008, 0.6103], ["Si", 0.6667, 0.8319, 0.6094], ["Si", 0.5042, 0.999, 0.6074], ["Si", 0.6673, 0.3386, 0.6094], ["Si", 0.8365, 0.672, 0.6101], ["Si", 0.8356, 0.1642, 0.6104], ["C", 0.1659, 0.6672, 0.5967], ["C", 0.3378, 0.9991, 0.5947], ["C", 0.1725, 0.1674, 0.5959], ["C", 0.3361, 0.5017, 0.5962], ["C", 0.5008, 0.8311, 0.5953], ["C", 0.5022, 0.3369, 0.5955], ["C", 0.6666, 0.6665, 0.5962], ["C", 0.8363, 0.9983, 0.5969], ["C", 0.6707, 0.1707, 0.5964], ["C", 0.8342, 0.5027, 0.5958], ["C", 0.0063, 0.8378, 0.5978], ["C", 0.0021, 0.3298, 0.5961], ["Si", 0.1663, 0.6671, 0.5543], ["Si", 0.3333, 0.9992, 0.5533], ["Si", 0.1671, 0.1664, 0.554], ["Si", 0.3339, 0.5003, 0.554], ["Si", 0.4999, 0.8325, 0.5535], ["Si", 0.5003, 0.3344, 0.5534], ["Si", 0.6662, 0.6666, 0.5539], ["Si", 0.8343, 0.9997, 0.5543], ["Si", 0.6678, 0.1679, 0.5538], ["Si", 0.8334, 0.5006, 0.5538], ["Si", 0.0015, 0.8345, 0.5548], ["Si", 0.0001, 0.3322, 0.554], ["C", 0.1667, 0.5, 0.54], ["C", 0.3333, 0.8333, 0.54], ["C", 0.1667, 1.0, 0.54], ["C", 0.3333, 0.3333, 0.54], ["C", 0.5, 0.6667, 0.54], ["C", 0.5, 0.1667, 0.54], ["C", 0.6667, 0.5, 0.54], ["C", 0.8333, 0.8333, 0.54], ["C", 0.6667, 1.0, 0.54], ["C", 0.8333, 0.3333, 0.54], ["C", 0.0, 0.6667, 0.54], ["C", 0.0, 0.1667, 0.54], ["Si", 0.1667, 0.5, 0.4978], ["Si", 0.3333, 0.8333, 0.4978], ["Si", 0.1667, 1.0, 0.4978], ["Si", 0.3333, 0.3333, 0.4978], ["Si", 0.5, 0.6667, 0.4978], ["Si", 0.5, 0.1667, 0.4978], ["Si", 0.6667, 0.5, 0.4978], ["Si", 0.8333, 0.8333, 0.4978], ["Si", 0.6667, 1.0, 0.4978], ["Si", 0.8333, 0.3333, 0.4978], ["Si", 0.0, 0.6667, 0.4978], ["Si", 0.0, 0.1667, 0.4978], ["C", 0.1667, 0.6667, 0.4838], ["C", 0.3333, 0.0, 0.4838], ["C", 0.1667, 0.1667, 0.4838], ["C", 0.3333, 0.5, 0.4838], ["C", 0.5, 0.8333, 0.4838], ["C", 0.5, 0.3333, 0.4838], ["C", 0.6667, 0.6667, 0.4838], ["C", 0.8333, 0.0, 0.4838], ["C", 0.6667, 0.1667, 0.4838], ["C", 0.8333, 0.5, 0.4838], ["C", 0.0, 0.8333, 0.4838], ["C", 0.0, 0.3333, 0.4838], ["Si", 0.1667, 0.6667, 0.4418], ["Si", 0.3333, 0.0, 0.4418], ["Si", 0.1667, 0.1667, 0.4418], ["Si", 0.3333, 0.5, 0.4418], ["Si", 0.5, 0.8333, 0.4418], ["Si", 0.5, 0.3333, 0.4418], ["Si", 0.6667, 0.6667, 0.4418], ["Si", 0.8333, 0.0, 0.4418], ["Si", 0.6667, 0.1667, 0.4418], ["Si", 0.8333, 0.5, 0.4418], ["Si", 0.0, 0.8333, 0.4418], ["Si", 0.0, 0.3333, 0.4418], ["C", 1.0, 0.5, 0.4279], ["C", 0.1667, 0.8333, 0.4279], ["C", 0.0, 0.0, 0.4279], ["C", 0.1667, 0.3333, 0.4279], ["C", 0.3333, 0.6667, 0.4279], ["C", 0.3333, 0.1667, 0.4279], ["C", 0.5, 0.5, 0.4279], ["C", 0.6667, 0.8333, 0.4279], ["C", 0.5, 1.0, 0.4279], ["C", 0.6667, 0.3333, 0.4279], ["C", 0.8333, 0.6667, 0.4279], ["C", 0.8333, 0.1667, 0.4279], ["Si", 1.0, 0.5, 0.3858], ["Si", 0.1667, 0.8333, 0.3858], ["Si", 0.0, 0.0, 0.3858], ["Si", 0.1667, 0.3333, 0.3858], ["Si", 0.3333, 0.6667, 0.3858], ["Si", 0.3333, 0.1667, 0.3858], ["Si", 0.5, 0.5, 0.3858], ["Si", 0.6667, 0.8333, 0.3858], ["Si", 0.5, 1.0, 0.3858], ["Si", 0.6667, 0.3333, 0.3858], ["Si", 0.8333, 0.6667, 0.3858], ["Si", 0.8333, 0.1667, 0.3858], ["C", 0.1667, 0.6667, 0.3717], ["C", 0.3333, 0.0, 0.3717], ["C", 0.1667, 0.1667, 0.3717], ["C", 0.3333, 0.5, 0.3717], ["C", 0.5, 0.8333, 0.3717], ["C", 0.5, 0.3333, 0.3717], ["C", 0.6667, 0.6667, 0.3717], ["C", 0.8333, 0.0, 0.3717], ["C", 0.6667, 0.1667, 0.3717], ["C", 0.8333, 0.5, 0.3717], ["C", 0.0, 0.8333, 0.3717], ["C", 0.0, 0.3333, 0.3717], ["H", 0.1667, 0.6667, 0.3479], ["H", 0.3333, 0.0, 0.3479], ["H", 0.1667, 0.1667, 0.3479], ["H", 0.3333, 0.5, 0.3479], ["H", 0.5, 0.8333, 0.3479], ["H", 0.5, 0.3333, 0.3479], ["H", 0.6667, 0.6667, 0.3479], ["H", 0.8333, 0.0, 0.3479], ["H", 0.6667, 0.1667, 0.3479], ["H", 0.8333, 0.5, 0.3479], ["H", 0.0, 0.8333, 0.3479], ["H", 0.0, 0.3333, 0.3479], ["Si", 0.0019, 0.5078, 0.9982], ["Si", 0.1648, 0.8403, 0.9998], ["Si", 0.9981, 0.003, 0.0013], ["Si", 0.1623, 0.3373, 0.9987], ["Si", 0.331, 0.6747, 0.9995], ["Si", 0.3318, 0.1735, 0.9984], ["Si", 0.4972, 0.5036, 0.9991], ["Si", 0.6641, 0.8374, 0.0015], ["Si", 0.5007, 0.0111, 0.9999], ["Si", 0.6671, 0.3391, 0.9994], ["Si", 0.8305, 0.6723, 0.9989], ["Si", 0.8311, 0.1707, 0.0003], ["C", 0.1666, 0.6726, 0.0139], ["C", 0.3327, 0.007, 0.0132], ["C", 0.1658, 0.1723, 0.0136], ["C", 0.3308, 0.5056, 0.0124], ["C", 0.498, 0.8398, 0.0135], ["C", 0.4993, 0.3382, 0.0132], ["C", 0.6637, 0.6703, 0.0142], ["C", 0.8302, 0.003, 0.0143], ["C", 0.6661, 0.1728, 0.0143], ["C", 0.834, 0.506, 0.0126], ["C", 0.9976, 0.8357, 0.0142], ["C", 0.9978, 0.3386, 0.0133], ["Si", 0.1666, 0.6673, 0.0558], ["Si", 0.3332, 0.0015, 0.0556], ["Si", 0.167, 0.168, 0.0557], ["Si", 0.3327, 0.501, 0.0554], ["Si", 0.4993, 0.8341, 0.0561], ["Si", 0.4998, 0.3341, 0.0555], ["Si", 0.6663, 0.6671, 0.056], ["Si", 0.8327, 0.0004, 0.0563], ["Si", 0.6664, 0.1679, 0.0561], ["Si", 0.8338, 0.5012, 0.0553], ["Si", 0.9995, 0.8332, 0.056], ["Si", 0.9997, 0.3345, 0.0555], ["C", 0.1667, 0.5, 0.0699], ["C", 0.3333, 0.8333, 0.0699], ["C", 0.1667, 1.0, 0.0699], ["C", 0.3333, 0.3333, 0.0699], ["C", 0.5, 0.6667, 0.0699], ["C", 0.5, 0.1667, 0.0699], ["C", 0.6667, 0.5, 0.0699], ["C", 0.8333, 0.8333, 0.0699], ["C", 0.6667, 1.0, 0.0699], ["C", 0.8333, 0.3333, 0.0699], ["C", 0.0, 0.6667, 0.0699], ["C", 0.0, 0.1667, 0.0699], ["Si", 0.1667, 0.5, 0.1121], ["Si", 0.3333, 0.8333, 0.1121], ["Si", 0.1667, 1.0, 0.1121], ["Si", 0.3333, 0.3333, 0.1121], ["Si", 0.5, 0.6667, 0.1121], ["Si", 0.5, 0.1667, 0.1121], ["Si", 0.6667, 0.5, 0.1121], ["Si", 0.8333, 0.8333, 0.1121], ["Si", 0.6667, 1.0, 0.1121], ["Si", 0.8333, 0.3333, 0.1121], ["Si", 0.0, 0.6667, 0.1121], ["Si", 0.0, 0.1667, 0.1121], ["C", 0.1667, 0.6667, 0.1261], ["C", 0.3333, 0.0, 0.1261], ["C", 0.1667, 0.1667, 0.1261], ["C", 0.3333, 0.5, 0.1261], ["C", 0.5, 0.8333, 0.1261], ["C", 0.5, 0.3333, 0.1261], ["C", 0.6667, 0.6667, 0.1261], ["C", 0.8333, 0.0, 0.1261], ["C", 0.6667, 0.1667, 0.1261], ["C", 0.8333, 0.5, 0.1261], ["C", 0.0, 0.8333, 0.1261], ["C", 0.0, 0.3333, 0.1261], ["Si", 0.1667, 0.6667, 0.1681], ["Si", 0.3333, 0.0, 0.1681], ["Si", 0.1667, 0.1667, 0.1681], ["Si", 0.3333, 0.5, 0.1681], ["Si", 0.5, 0.8333, 0.1681], ["Si", 0.5, 0.3333, 0.1681], ["Si", 0.6667, 0.6667, 0.1681], ["Si", 0.8333, 0.0, 0.1681], ["Si", 0.6667, 0.1667, 0.1681], ["Si", 0.8333, 0.5, 0.1681], ["Si", 0.0, 0.8333, 0.1681], ["Si", 0.0, 0.3333, 0.1681], ["C", 1.0, 0.5, 0.182], ["C", 0.1667, 0.8333, 0.182], ["C", 0.0, 0.0, 0.182], ["C", 0.1667, 0.3333, 0.182], ["C", 0.3333, 0.6667, 0.182], ["C", 0.3333, 0.1667, 0.182], ["C", 0.5, 0.5, 0.182], ["C", 0.6667, 0.8333, 0.182], ["C", 0.5, 1.0, 0.182], ["C", 0.6667, 0.3333, 0.182], ["C", 0.8333, 0.6667, 0.182], ["C", 0.8333, 0.1667, 0.182], ["Si", 1.0, 0.5, 0.2241], ["Si", 0.1667, 0.8333, 0.2241], ["Si", 0.0, 0.0, 0.2241], ["Si", 0.1667, 0.3333, 0.2241], ["Si", 0.3333, 0.6667, 0.2241], ["Si", 0.3333, 0.1667, 0.2241], ["Si", 0.5, 0.5, 0.2241], ["Si", 0.6667, 0.8333, 0.2241], ["Si", 0.5, 1.0, 0.2241], ["Si", 0.6667, 0.3333, 0.2241], ["Si", 0.8333, 0.6667, 0.2241], ["Si", 0.8333, 0.1667, 0.2241], ["C", 0.1667, 0.6667, 0.2382], ["C", 0.3333, 0.0, 0.2382], ["C", 0.1667, 0.1667, 0.2382], ["C", 0.3333, 0.5, 0.2382], ["C", 0.5, 0.8333, 0.2382], ["C", 0.5, 0.3333, 0.2382], ["C", 0.6667, 0.6667, 0.2382], ["C", 0.8333, 0.0, 0.2382], ["C", 0.6667, 0.1667, 0.2382], ["C", 0.8333, 0.5, 0.2382], ["C", 0.0, 0.8333, 0.2382], ["C", 0.0, 0.3333, 0.2382], ["H", 0.1667, 0.6667, 0.262], ["H", 0.3333, 0.0, 0.262], ["H", 0.1667, 0.1667, 0.262], ["H", 0.3333, 0.5, 0.262], ["H", 0.5, 0.8333, 0.262], ["H", 0.5, 0.3333, 0.262], ["H", 0.6667, 0.6667, 0.262], ["H", 0.8333, 0.0, 0.262], ["H", 0.6667, 0.1667, 0.262], ["H", 0.8333, 0.5, 0.262], ["H", 0.0, 0.8333, 0.262], ["H", 0.0, 0.3333, 0.262], ["Be", 0.068, 0.889, 0.8939], ["O", 0.7113, 0.6707, 0.6968], ["O", 0.2485, 0.1327, 0.8399], ["O", 0.1338, 0.5407, 0.7042], ["Al", 0.2892, 0.6592, 0.6829], ["O", 0.8111, 0.1336, 0.647], ["Al", 0.679, 0.0679, 0.7703], ["O", 0.5648, 0.8997, 0.7491], ["O", 0.0761, 0.8538, 0.8607], ["O", 0.5048, 0.5172, 0.9628], ["Al", 0.5871, 0.6684, 0.6706], ["Be", 0.627, 0.0418, 0.8901], ["Be", 0.6471, 0.1593, 0.7053], ["O", 0.8234, 0.6814, 0.6455], ["Be", 0.1807, 0.5854, 0.8913], ["O", 0.0251, 0.5306, 0.9621], ["O", 0.3229, 0.659, 0.6459], ["O", 0.4879, 0.2285, 0.9079], ["Be", 0.7795, 0.7454, 0.8919], ["Al", 0.5181, 0.7356, 0.8888], ["O", 0.177, 0.7186, 0.9066], ["O", 0.7421, 0.179, 0.9108], ["O", 0.3757, 0.1645, 0.6438], ["O", 0.5197, 0.5313, 0.7553], ["O", 0.162, 0.8365, 0.9637], ["O", 0.8851, 0.3228, 0.8515], ["Be", 0.179, 0.7656, 0.8677], ["O", 0.4869, 0.4392, 0.8653], ["Al", 0.6545, 0.6674, 0.9482], ["O", 0.7584, 0.2637, 0.7939], ["Al", 0.7089, 0.2285, 0.832], ["O", 0.3403, 0.5893, 0.8907], ["Al", 0.8294, 0.4207, 0.6667], ["O", 0.5449, 0.8944, 0.9088], ["O", 0.3223, 0.908, 0.8552], ["Al", 0.1736, 0.6659, 0.7954], ["O", 0.0554, 0.732, 0.7349], ["O", 0.6598, 0.0125, 0.6928], ["O", 0.2878, 0.007, 0.7349], ["O", 0.8229, 0.1651, 0.9645], ["O", 0.9894, 0.9979, 0.966], ["Al", 0.5812, 0.3506, 0.8778], ["O", 0.6702, 0.3373, 0.9632], ["O", 0.8936, 0.5741, 0.6889], ["O", 0.0826, 0.206, 0.8032], ["O", 0.9185, 0.8378, 0.9086], ["O", 0.5989, 0.7638, 0.7931], ["Al", 0.9667, 0.77, 0.7664], ["O", 0.7896, 0.4878, 0.7419], ["Al", 0.6847, 0.7579, 0.8276], ["Al", 0.3205, 0.4222, 0.8777], ["Al", 0.1309, 0.1892, 0.6707], ["O", 0.5139, 0.9925, 0.6444], ["O", 0.6545, 0.174, 0.7414], ["Al", 0.777, 0.3375, 0.7582], ["O", 0.5564, 0.9892, 0.8014], ["O", 0.9778, 0.4696, 0.6444], ["Al", 0.4642, 0.8055, 0.7824], ["O", 0.2681, 0.3137, 0.91], ["Al", 0.9654, 0.5509, 0.7223], ["O", 0.1849, 0.3714, 0.7524], ["Al", 0.4837, 0.3216, 0.6696], ["Al", 0.0315, 0.3085, 0.779], ["Al", 0.3945, 0.1971, 0.7192], ["Al", 0.8781, 0.3516, 0.8901], ["Be", 0.2139, 0.0633, 0.7567], ["O", 0.9646, 0.1352, 0.9183], ["O", 0.5668, 0.801, 0.8522], ["Al", 0.1588, 0.6927, 0.9454], ["O", 0.3341, 0.1805, 0.9624], ["Al", 0.3182, 0.1866, 0.9248], ["O", 0.365, 0.3701, 0.8061], ["Al", 0.471, 0.9016, 0.8372], ["Al", 0.6493, 0.2707, 0.9289], ["Al", 0.0032, 0.9968, 0.9293], ["Be", 0.2362, 0.9939, 0.849], ["Al", 0.5276, 0.8622, 0.7122], ["O", 0.6174, 0.0747, 0.8573], ["O", 0.6613, 0.3544, 0.6469], ["O", 0.5462, 0.3865, 0.7073], ["O", 0.6502, 0.8304, 0.647], ["Be", 0.8375, 0.1402, 0.9336], ["O", 0.2886, 0.2217, 0.6902], ["O", 0.4869, 0.1382, 0.6919], ["O", 0.086, 0.4689, 0.8016], ["O", 0.3454, 0.8374, 0.6998], ["Be", 0.8629, 0.1894, 0.6807], ["O", 0.3298, 0.226, 0.7537], ["Al", 0.5247, 0.4232, 0.8258], ["O", 0.2112, 0.8663, 0.6477], ["O", 0.4665, 0.6887, 0.6954], ["Be", 0.9318, 0.8282, 0.8439], ["O", 0.1888, 0.3615, 0.8502], ["O", 0.8096, 0.677, 0.9629], ["O", 0.1267, 0.5996, 0.8584], ["O", 0.168, 0.0276, 0.9119], ["O", 0.784, 0.71, 0.758], ["O", 0.634, 0.6889, 0.9093], ["O", 0.5121, 0.013, 0.9629], ["O", 0.7999, 0.2855, 0.6919], ["Be", 0.2167, 0.248, 0.8257], ["Be", 0.6396, 0.6513, 0.7785], ["Al", 0.2463, 0.8291, 0.7338], ["O", 0.3349, 0.7067, 0.9607], ["Al", 0.1145, 0.3141, 0.9262], ["O", 0.8792, 0.8942, 0.8178], ["O", 0.3425, 0.7435, 0.8143], ["O", 0.6535, 0.5856, 0.8112], ["O", 0.043, 0.7166, 0.7946], ["O", 0.0548, 0.4172, 0.9046], ["Al", 0.6648, 0.5539, 0.7304], ["Al", 0.5043, 0.8606, 0.9479], ["Al", 0.0852, 0.3712, 0.7208], ["O", 0.8677, 0.1116, 0.7714], ["Be", 0.8321, 0.6678, 0.6783], ["O", 0.6418, 0.8235, 0.963], ["O", 0.9593, 0.3882, 0.746], ["O", 0.6078, 0.3188, 0.8399], ["O", 0.5067, 0.4971, 0.6488], ["O", 0.0146, 0.2243, 0.6953], ["Al", 0.3737, 0.0043, 0.6646], ["O", 0.748, 0.4071, 0.8978], ["O", 0.2876, 0.7355, 0.7613], ["Be", 0.6571, 0.9898, 0.6581], ["O", 0.0569, 0.9692, 0.7679], ["Al", 0.352, 0.3875, 0.7673], ["O", 0.7822, 0.7327, 0.859], ["Al", 0.0784, 0.4355, 0.8404], ["Al", 0.9601, 0.03, 0.7907], ["O", 0.1828, 0.3328, 0.6458], ["O", 0.0285, 0.0318, 0.6486], ["O", 0.158, 0.3423, 0.9628]]}, "structure_after_r2scan": {"lattice_angstrom": [[9.228, 5.328, 0.0], [-9.228, 5.328, 0.0], [0.0, 0.0, 44.932]], "sites_fractional": [["Si", 0.9966, 0.491, 0.6097], ["Si", 0.1726, 0.8341, 0.6119], ["Si", 0.0061, 0.0009, 0.6123], ["Si", 0.1704, 0.3295, 0.6107], ["Si", 0.3282, 0.6606, 0.6105], ["Si", 0.3394, 0.1623, 0.6077], ["Si", 0.4992, 0.4959, 0.6101], ["Si", 0.6649, 0.8269, 0.6094], ["Si", 0.5032, 0.9949, 0.6074], ["Si", 0.6659, 0.3339, 0.6097], ["Si", 0.8346, 0.6673, 0.6109], ["Si", 0.8333, 0.159, 0.6107], ["C", 0.1636, 0.6629, 0.5969], ["C", 0.3365, 0.9959, 0.5947], ["C", 0.1711, 0.1639, 0.596], ["C", 0.3345, 0.4977, 0.5965], ["C", 0.4989, 0.8269, 0.5954], ["C", 0.5013, 0.3331, 0.5954], ["C", 0.6657, 0.6623, 0.5963], ["C", 0.8344, 0.9943, 0.5968], ["C", 0.6696, 0.167, 0.5965], ["C", 0.833, 0.4993, 0.5962], ["C", 0.0037, 0.8331, 0.5979], ["C", 0.0009, 0.326, 0.5964], ["Si", 0.1657, 0.6663, 0.5545], ["Si", 0.3332, 0.9987, 0.5533], ["Si", 0.1671, 0.1659, 0.5541], ["Si", 0.3336, 0.4996, 0.5542], ["Si", 0.4994, 0.8316, 0.5536], ["Si", 0.5003, 0.3339, 0.5535], ["Si", 0.6661, 0.6659, 0.554], ["Si", 0.8339, 0.999, 0.5544], ["Si", 0.6678, 0.1674, 0.554], ["Si", 0.8332, 0.5002, 0.5541], ["Si", 0.001, 0.8334, 0.5549], ["Si", 0.0, 0.3314, 0.5543], ["C", 0.1667, 0.5, 0.54], ["C", 0.3333, 0.8333, 0.54], ["C", 0.1667, 1.0, 0.54], ["C", 0.3333, 0.3333, 0.54], ["C", 0.5, 0.6667, 0.54], ["C", 0.5, 0.1667, 0.54], ["C", 0.6667, 0.5, 0.54], ["C", 0.8333, 0.8333, 0.54], ["C", 0.6667, 1.0, 0.54], ["C", 0.8333, 0.3333, 0.54], ["C", 0.0, 0.6667, 0.54], ["C", 0.0, 0.1667, 0.54], ["Si", 0.1667, 0.5, 0.4978], ["Si", 0.3333, 0.8333, 0.4978], ["Si", 0.1667, 1.0, 0.4978], ["Si", 0.3333, 0.3333, 0.4978], ["Si", 0.5, 0.6667, 0.4978], ["Si", 0.5, 0.1667, 0.4978], ["Si", 0.6667, 0.5, 0.4978], ["Si", 0.8333, 0.8333, 0.4978], ["Si", 0.6667, 1.0, 0.4978], ["Si", 0.8333, 0.3333, 0.4978], ["Si", 0.0, 0.6667, 0.4978], ["Si", 0.0, 0.1667, 0.4978], ["C", 0.1667, 0.6667, 0.4838], ["C", 0.3333, 0.0, 0.4838], ["C", 0.1667, 0.1667, 0.4838], ["C", 0.3333, 0.5, 0.4838], ["C", 0.5, 0.8333, 0.4838], ["C", 0.5, 0.3333, 0.4838], ["C", 0.6667, 0.6667, 0.4838], ["C", 0.8333, 0.0, 0.4838], ["C", 0.6667, 0.1667, 0.4838], ["C", 0.8333, 0.5, 0.4838], ["C", 0.0, 0.8333, 0.4838], ["C", 0.0, 0.3333, 0.4838], ["Si", 0.1667, 0.6667, 0.4418], ["Si", 0.3333, 0.0, 0.4418], ["Si", 0.1667, 0.1667, 0.4418], ["Si", 0.3333, 0.5, 0.4418], ["Si", 0.5, 0.8333, 0.4418], ["Si", 0.5, 0.3333, 0.4418], ["Si", 0.6667, 0.6667, 0.4418], ["Si", 0.8333, 0.0, 0.4418], ["Si", 0.6667, 0.1667, 0.4418], ["Si", 0.8333, 0.5, 0.4418], ["Si", 0.0, 0.8333, 0.4418], ["Si", 0.0, 0.3333, 0.4418], ["C", 1.0, 0.5, 0.4279], ["C", 0.1667, 0.8333, 0.4279], ["C", 0.0, 0.0, 0.4279], ["C", 0.1667, 0.3333, 0.4279], ["C", 0.3333, 0.6667, 0.4279], ["C", 0.3333, 0.1667, 0.4279], ["C", 0.5, 0.5, 0.4279], ["C", 0.6667, 0.8333, 0.4279], ["C", 0.5, 1.0, 0.4279], ["C", 0.6667, 0.3333, 0.4279], ["C", 0.8333, 0.6667, 0.4279], ["C", 0.8333, 0.1667, 0.4279], ["Si", 1.0, 0.5, 0.3858], ["Si", 0.1667, 0.8333, 0.3858], ["Si", 0.0, 0.0, 0.3858], ["Si", 0.1667, 0.3333, 0.3858], ["Si", 0.3333, 0.6667, 0.3858], ["Si", 0.3333, 0.1667, 0.3858], ["Si", 0.5, 0.5, 0.3858], ["Si", 0.6667, 0.8333, 0.3858], ["Si", 0.5, 1.0, 0.3858], ["Si", 0.6667, 0.3333, 0.3858], ["Si", 0.8333, 0.6667, 0.3858], ["Si", 0.8333, 0.1667, 0.3858], ["C", 0.1667, 0.6667, 0.3717], ["C", 0.3333, 0.0, 0.3717], ["C", 0.1667, 0.1667, 0.3717], ["C", 0.3333, 0.5, 0.3717], ["C", 0.5, 0.8333, 0.3717], ["C", 0.5, 0.3333, 0.3717], ["C", 0.6667, 0.6667, 0.3717], ["C", 0.8333, 0.0, 0.3717], ["C", 0.6667, 0.1667, 0.3717], ["C", 0.8333, 0.5, 0.3717], ["C", 0.0, 0.8333, 0.3717], ["C", 0.0, 0.3333, 0.3717], ["H", 0.1667, 0.6667, 0.3479], ["H", 0.3333, 0.0, 0.3479], ["H", 0.1667, 0.1667, 0.3479], ["H", 0.3333, 0.5, 0.3479], ["H", 0.5, 0.8333, 0.3479], ["H", 0.5, 0.3333, 0.3479], ["H", 0.6667, 0.6667, 0.3479], ["H", 0.8333, 0.0, 0.3479], ["H", 0.6667, 0.1667, 0.3479], ["H", 0.8333, 0.5, 0.3479], ["H", 0.0, 0.8333, 0.3479], ["H", 0.0, 0.3333, 0.3479], ["Si", 0.0012, 0.5047, 0.9987], ["Si", 0.1642, 0.8364, 0.9999], ["Si", 0.9993, 0.0006, 0.0012], ["Si", 0.1622, 0.3344, 0.999], ["Si", 0.33, 0.6713, 0.9999], ["Si", 0.332, 0.1707, 0.9987], ["Si", 0.4969, 0.5011, 0.9996], ["Si", 0.6652, 0.8346, 0.0015], ["Si", 0.5013, 0.0096, 0.0004], ["Si", 0.6668, 0.3373, 0.9995], ["Si", 0.8309, 0.6701, 0.9996], ["Si", 0.8315, 0.1687, 0.0001], ["C", 0.1664, 0.6701, 0.0143], ["C", 0.3329, 0.004, 0.0131], ["C", 0.1662, 0.17, 0.0137], ["C", 0.3304, 0.5033, 0.0127], ["C", 0.4988, 0.8386, 0.0131], ["C", 0.4989, 0.3359, 0.0134], ["C", 0.6637, 0.6685, 0.0146], ["C", 0.8312, 0.0014, 0.014], ["C", 0.6663, 0.1704, 0.0143], ["C", 0.8336, 0.5036, 0.0129], ["C", 0.9984, 0.834, 0.0144], ["C", 0.9975, 0.3358, 0.0134], ["Si", 0.1664, 0.6668, 0.056], ["Si", 0.3334, 0.0009, 0.0556], ["Si", 0.167, 0.1675, 0.0557], ["Si", 0.3324, 0.5004, 0.0555], ["Si", 0.4995, 0.8342, 0.056], ["Si", 0.4997, 0.3337, 0.0555], ["Si", 0.6663, 0.6668, 0.0562], ["Si", 0.8329, 0.0, 0.0561], ["Si", 0.6665, 0.1674, 0.0561], ["Si", 0.8336, 0.5007, 0.0554], ["Si", 0.9996, 0.8328, 0.056], ["Si", 0.9994, 0.3338, 0.0555], ["C", 0.1667, 0.5, 0.0699], ["C", 0.3333, 0.8333, 0.0699], ["C", 0.1667, 1.0, 0.0699], ["C", 0.3333, 0.3333, 0.0699], ["C", 0.5, 0.6667, 0.0699], ["C", 0.5, 0.1667, 0.0699], ["C", 0.6667, 0.5, 0.0699], ["C", 0.8333, 0.8333, 0.0699], ["C", 0.6667, 1.0, 0.0699], ["C", 0.8333, 0.3333, 0.0699], ["C", 0.0, 0.6667, 0.0699], ["C", 0.0, 0.1667, 0.0699], ["Si", 0.1667, 0.5, 0.1121], ["Si", 0.3333, 0.8333, 0.1121], ["Si", 0.1667, 1.0, 0.1121], ["Si", 0.3333, 0.3333, 0.1121], ["Si", 0.5, 0.6667, 0.1121], ["Si", 0.5, 0.1667, 0.1121], ["Si", 0.6667, 0.5, 0.1121], ["Si", 0.8333, 0.8333, 0.1121], ["Si", 0.6667, 1.0, 0.1121], ["Si", 0.8333, 0.3333, 0.1121], ["Si", 0.0, 0.6667, 0.1121], ["Si", 0.0, 0.1667, 0.1121], ["C", 0.1667, 0.6667, 0.1261], ["C", 0.3333, 0.0, 0.1261], ["C", 0.1667, 0.1667, 0.1261], ["C", 0.3333, 0.5, 0.1261], ["C", 0.5, 0.8333, 0.1261], ["C", 0.5, 0.3333, 0.1261], ["C", 0.6667, 0.6667, 0.1261], ["C", 0.8333, 0.0, 0.1261], ["C", 0.6667, 0.1667, 0.1261], ["C", 0.8333, 0.5, 0.1261], ["C", 0.0, 0.8333, 0.1261], ["C", 0.0, 0.3333, 0.1261], ["Si", 0.1667, 0.6667, 0.1681], ["Si", 0.3333, 0.0, 0.1681], ["Si", 0.1667, 0.1667, 0.1681], ["Si", 0.3333, 0.5, 0.1681], ["Si", 0.5, 0.8333, 0.1681], ["Si", 0.5, 0.3333, 0.1681], ["Si", 0.6667, 0.6667, 0.1681], ["Si", 0.8333, 0.0, 0.1681], ["Si", 0.6667, 0.1667, 0.1681], ["Si", 0.8333, 0.5, 0.1681], ["Si", 0.0, 0.8333, 0.1681], ["Si", 0.0, 0.3333, 0.1681], ["C", 1.0, 0.5, 0.182], ["C", 0.1667, 0.8333, 0.182], ["C", 0.0, 0.0, 0.182], ["C", 0.1667, 0.3333, 0.182], ["C", 0.3333, 0.6667, 0.182], ["C", 0.3333, 0.1667, 0.182], ["C", 0.5, 0.5, 0.182], ["C", 0.6667, 0.8333, 0.182], ["C", 0.5, 1.0, 0.182], ["C", 0.6667, 0.3333, 0.182], ["C", 0.8333, 0.6667, 0.182], ["C", 0.8333, 0.1667, 0.182], ["Si", 1.0, 0.5, 0.2241], ["Si", 0.1667, 0.8333, 0.2241], ["Si", 0.0, 0.0, 0.2241], ["Si", 0.1667, 0.3333, 0.2241], ["Si", 0.3333, 0.6667, 0.2241], ["Si", 0.3333, 0.1667, 0.2241], ["Si", 0.5, 0.5, 0.2241], ["Si", 0.6667, 0.8333, 0.2241], ["Si", 0.5, 1.0, 0.2241], ["Si", 0.6667, 0.3333, 0.2241], ["Si", 0.8333, 0.6667, 0.2241], ["Si", 0.8333, 0.1667, 0.2241], ["C", 0.1667, 0.6667, 0.2382], ["C", 0.3333, 0.0, 0.2382], ["C", 0.1667, 0.1667, 0.2382], ["C", 0.3333, 0.5, 0.2382], ["C", 0.5, 0.8333, 0.2382], ["C", 0.5, 0.3333, 0.2382], ["C", 0.6667, 0.6667, 0.2382], ["C", 0.8333, 0.0, 0.2382], ["C", 0.6667, 0.1667, 0.2382], ["C", 0.8333, 0.5, 0.2382], ["C", 0.0, 0.8333, 0.2382], ["C", 0.0, 0.3333, 0.2382], ["H", 0.1667, 0.6667, 0.262], ["H", 0.3333, 0.0, 0.262], ["H", 0.1667, 0.1667, 0.262], ["H", 0.3333, 0.5, 0.262], ["H", 0.5, 0.8333, 0.262], ["H", 0.5, 0.3333, 0.262], ["H", 0.6667, 0.6667, 0.262], ["H", 0.8333, 0.0, 0.262], ["H", 0.6667, 0.1667, 0.262], ["H", 0.8333, 0.5, 0.262], ["H", 0.0, 0.8333, 0.262], ["H", 0.0, 0.3333, 0.262], ["Be", 0.0676, 0.8698, 0.8944], ["O", 0.7103, 0.6523, 0.698], ["O", 0.2458, 0.1083, 0.8415], ["O", 0.1283, 0.5129, 0.7049], ["Al", 0.2849, 0.6334, 0.6836], ["O", 0.8066, 0.1236, 0.6473], ["Al", 0.6725, 0.0347, 0.7706], ["O", 0.5633, 0.8663, 0.7493], ["O", 0.0753, 0.8296, 0.8617], ["O", 0.5044, 0.5139, 0.9635], ["Al", 0.5959, 0.6594, 0.6704], ["Be", 0.6271, 0.0251, 0.8895], ["Be", 0.6389, 0.1332, 0.7061], ["O", 0.8177, 0.6736, 0.6465], ["Be", 0.1777, 0.5658, 0.8925], ["O", 0.0242, 0.5251, 0.9628], ["O", 0.3154, 0.6508, 0.6462], ["O", 0.4915, 0.2045, 0.9108], ["Be", 0.7785, 0.7204, 0.8924], ["Al", 0.5157, 0.7163, 0.8893], ["O", 0.1779, 0.7043, 0.907], ["O", 0.7318, 0.1604, 0.9116], ["O", 0.377, 0.1615, 0.6437], ["O", 0.5154, 0.5003, 0.7566], ["O", 0.163, 0.8299, 0.9638], ["O", 0.8838, 0.3011, 0.8538], ["Be", 0.177, 0.7429, 0.8676], ["O", 0.4846, 0.415, 0.8678], ["Al", 0.6555, 0.6592, 0.9484], ["O", 0.7497, 0.2366, 0.7955], ["Al", 0.7099, 0.2111, 0.8339], ["O", 0.3382, 0.5695, 0.8922], ["Al", 0.823, 0.4021, 0.6674], ["O", 0.5414, 0.8777, 0.9088], ["O", 0.3215, 0.8833, 0.8549], ["Al", 0.1703, 0.64, 0.7969], ["O", 0.0473, 0.6988, 0.7374], ["O", 0.6494, 0.9894, 0.6931], ["O", 0.2735, 0.9772, 0.7342], ["O", 0.8157, 0.1602, 0.9642], ["O", 0.9932, 0.9937, 0.9659], ["Al", 0.5895, 0.3364, 0.8813], ["O", 0.6664, 0.3272, 0.9635], ["O", 0.8897, 0.5554, 0.6898], ["O", 0.0777, 0.1789, 0.8049], ["O", 0.9172, 0.822, 0.9088], ["O", 0.5943, 0.7317, 0.794], ["Al", 0.9625, 0.7425, 0.7686], ["O", 0.7777, 0.4531, 0.7418], ["Al", 0.6808, 0.7277, 0.8285], ["Al", 0.3197, 0.4022, 0.8789], ["Al", 0.1259, 0.1763, 0.6706], ["O", 0.5111, 0.9856, 0.6443], ["O", 0.6492, 0.1432, 0.7423], ["Al", 0.7688, 0.307, 0.7595], ["O", 0.5472, 0.9547, 0.8006], ["O", 0.9711, 0.458, 0.6448], ["Al", 0.4593, 0.7725, 0.7827], ["O", 0.2657, 0.2955, 0.9114], ["Al", 0.9549, 0.5213, 0.7233], ["O", 0.1796, 0.3435, 0.754], ["Al", 0.4774, 0.317, 0.6695], ["Al", 0.0263, 0.2813, 0.7808], ["Al", 0.385, 0.1725, 0.7188], ["Al", 0.8733, 0.3457, 0.8919], ["Be", 0.2058, 0.0351, 0.7566], ["O", 0.9623, 0.1217, 0.9191], ["O", 0.5656, 0.7754, 0.8528], ["Al", 0.1552, 0.6837, 0.9455], ["O", 0.3367, 0.1702, 0.9628], ["Al", 0.3186, 0.1697, 0.9249], ["O", 0.3611, 0.3409, 0.8076], ["Al", 0.4693, 0.875, 0.8368], ["Al", 0.6104, 0.1901, 0.9386], ["Al", 0.0012, 0.9819, 0.9292], ["Be", 0.2355, 0.9693, 0.8492], ["Al", 0.5199, 0.8355, 0.7124], ["O", 0.6186, 0.0485, 0.8566], ["O", 0.6585, 0.3458, 0.6473], ["O", 0.5387, 0.3663, 0.707], ["O", 0.648, 0.8207, 0.647], ["Be", 0.8361, 0.1301, 0.9333], ["O", 0.282, 0.2055, 0.6902], ["O", 0.478, 0.1119, 0.6931], ["O", 0.0796, 0.442, 0.8031], ["O", 0.3373, 0.8028, 0.7024], ["Be", 0.8619, 0.1769, 0.6806], ["O", 0.3243, 0.1979, 0.7541], ["Al", 0.5191, 0.3919, 0.8282], ["O", 0.2082, 0.863, 0.6477], ["O", 0.4651, 0.6648, 0.6945], ["Be", 0.9293, 0.7969, 0.8441], ["O", 0.1866, 0.3389, 0.8518], ["O", 0.8111, 0.6744, 0.9637], ["O", 0.1249, 0.5769, 0.8596], ["O", 0.1671, 0.0101, 0.9127], ["O", 0.7793, 0.6773, 0.7596], ["O", 0.6344, 0.6752, 0.9098], ["O", 0.5176, 0.0158, 0.9609], ["O", 0.7938, 0.2664, 0.6928], ["Be", 0.2131, 0.2218, 0.8272], ["Be", 0.6344, 0.6181, 0.78], ["Al", 0.238, 0.8002, 0.7348], ["O", 0.3347, 0.7042, 0.9615], ["Al", 0.1133, 0.3003, 0.9269], ["O", 0.8757, 0.8643, 0.8185], ["O", 0.3397, 0.7108, 0.8154], ["O", 0.6471, 0.5535, 0.8128], ["O", 0.0417, 0.6943, 0.7973], ["O", 0.0504, 0.4025, 0.9065], ["Al", 0.6603, 0.5292, 0.7311], ["Al", 0.5027, 0.8503, 0.9476], ["Al", 0.0809, 0.3466, 0.7225], ["O", 0.8627, 0.0847, 0.7732], ["Be", 0.8312, 0.6515, 0.6792], ["O", 0.6411, 0.8179, 0.9631], ["O", 0.9531, 0.3607, 0.7474], ["O", 0.6019, 0.2911, 0.843], ["O", 0.505, 0.4888, 0.6486], ["O", 0.0082, 0.2036, 0.6958], ["Al", 0.3716, 0.0012, 0.6631], ["O", 0.7624, 0.4178, 0.8956], ["O", 0.2826, 0.7114, 0.7628], ["Be", 0.6504, 0.9761, 0.6585], ["O", 0.0514, 0.9416, 0.769], ["Al", 0.3476, 0.3584, 0.7688], ["O", 0.7815, 0.7053, 0.8598], ["Al", 0.0739, 0.4104, 0.842], ["Al", 0.9562, 0.0032, 0.792], ["O", 0.1808, 0.3238, 0.6465], ["O", 0.0242, 0.0227, 0.6482], ["O", 0.1568, 0.3361, 0.9634]]}, "definitions": "The barrier for holes is the channel's valence edge less the insulator's, and that for electrons is the insulator's conduction edge less the channel's. By our own rule, the glass's valence edge passes over one filled level for every 20 anions, which in oxides usually puts it 0.2 to 0.7 eV under the highest, and with nitrogen can put it further. Its conduction edge passes over up to as many empty levels that are spread over fewer than ten atoms.", "run_times": ["r²SCAN and HSE06 on the channel's crystal (8 atoms): 8 s on 16 vCPUs (Intel Xeon).", "melt, quench and vibrations of the glass with PET-MAD, 6 runs (134 atoms): 1,750 to 2,989 s each on 4 vCPUs (AMD EPYC, Intel Xeon).", "r²SCAN relaxation of the glass in the DFT code, 6 runs (134 atoms): 201 to 443 s each on 16 vCPUs (AMD EPYC, Intel Xeon).", "levels of the glass in the DFT code, once with HSE06 and twice with dielectric-dependent PBE0, 6 runs (134 atoms): 182 to 799 s each on 16 vCPUs (AMD EPYC, Intel Xeon).", "melt and quench of the insulator on the channel with PET-MAD, 10 runs (300 atoms): 717 to 1,975 s each on 16 vCPUs (AMD EPYC, Intel Xeon).", "r²SCAN relaxation of the stack in the DFT code, 10 runs (396 atoms): 125 to 589 s each on 16 vCPUs (AMD EPYC, Intel Xeon)."]}